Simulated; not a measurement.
{"formula": "Mg2CdCl6", "space_group": "C2/m", "property": "effective masses", "method": {"name": "r²SCAN+rVV10 without spin–orbit coupling or phonons, as the bare bands' conductivity masses, averaged over each edge's carriers at 300 K", "program": "The DFT code and BoltzTraP2 26.3.1", "known_error": "In our tests against HSE06 with spin–orbit coupling, r²SCAN's mean masses were 8% off for the electrons of 12 semiconductors and 13% off for the holes of nine, which were mostly too light."}, "notes": ["A carrier's mass is the harmonic mean over directions.", "The distance to the next band is the least at one k-point, among the states within 0.1 eV of the edge.", "Coordinates of k are in the reciprocal axes of the conventional cell.", "The remaining notes are on the crystal's structure and ground state.", "The gap of a halide in r²SCAN+rVV10 is typically 25 to 35% too narrow, by our tests."], "structure": {"cell": {"a": 15.804, "b": 3.687, "c": 7.27, "beta": 101.3}, "sites": [["Mg", "4i", 0.3313, 0, 0.6635], ["Cd", "2a", 0, 0, 0], ["Cl", "4i", 0.1696, 0, 0.1015], ["Cl", "4i", 0.1704, 0, 0.573], ["Cl", "4i", 0.4933, 0, 0.7427]], "relaxed_in": "r²SCAN+rVV10", "starting_structure": "a calculated one from the Alexandria database"}, "values": {"electron_mass_mₑ": 0.55, "electron_masses_by_direction_mₑ": {"at 6° from the normal to the ab plane": 0.48, "along b": 0.49, "at 6° from a": 0.77}, "electron_mass_within_layers_mₑ": 0.52, "electron_density_of_states_mass_mₑ": 0.54, "effective_density_of_conduction_states_at_300_K_per_cm3": 1e+19, "conduction_bottom_at": "Γ", "distance_to_the_next_conduction_band_eV": 1.91, "hole_mass_mₑ": 2.4, "hole_masses_by_direction_mₑ": {"at 19° from a": 1.5, "at 19° from the normal to the ab plane": 2.9, "along b": 4.6}, "hole_mass_within_layers_mₑ": 3.2, "hole_density_of_states_mass_mₑ": 4.5, "effective_density_of_valence_states_at_300_K_per_cm3": 2.4e+20, "valence_top_at": "zone-boundary point k = (1, 0, −0.5)", "distance_to_the_next_valence_band_eV": 0.03}, "ground_state": {"method": "r²SCAN+rVV10", "program": "dft", "energy_above_hull_meV_per_atom": 7, "magnetic_order": "none"}, "run_times": {"this_property": ["r²SCAN+rVV10 single point with band energies, 5 runs (9 atoms, 48 k-points): from 4 s (bands at 82 k-points) to 13 s (bands at 320 k-points) on 16 vCPUs, summing to 42 s.", "r²SCAN+rVV10 single point with band energies (9 atoms, 48 k-points, bands at 1 k-point): 9 s on 4 vCPUs (Intel Xeon).", "BoltzTraP2, band interpolation and Boltzmann transport (9 atoms, 5 bands, 601 irreducible k-points): 9 s on 4 vCPUs (AMD EPYC).", "Together these used 12 vCPU-minutes."]}}